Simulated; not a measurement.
{"formula": "Sc3Ni2IrSn3", "space_group": "P-62m", "property": "band gap", "method": {"name": "HSE06, without phonons or spin–orbit coupling", "program": "dft", "known_error": "In our tests HSE06 closed several narrow gaps, of up to 0.3 eV, and an optical one of 0.75 eV. A zero can also be false where the real crystal has a lower symmetry."}, "structure": {"cell": {"a": 7.267, "c": 3.59}, "sites": [["Sc", "3f", 0.3925, 0, 0], ["Ni", "2d", "1/3", "2/3", 0.5], ["Ir", "1a", 0, 0, 0], ["Sn", "3g", 0.7192, 0, 0.5]], "relaxed_in": "r²SCAN", "starting_structure": "a calculated one from the Open Quantum Materials Database"}, "values": {"band_gap_eV": 0.0, "band_gap_with_spin_orbit_eV": null}, "ground_state": {"method": "r²SCAN", "program": "dft", "energy_above_hull_meV_per_atom": 41, "band_gap_eV": 0.0, "band_gap_with_spin_orbit_eV": 0.0, "magnetic_order": "none"}, "notes_on_the_results": {"notes": ["HSE06 with spin–orbit coupling wasn't run, since so plain a metal would have no gap with it either."]}, "run_times": {"this_property": ["HSE06 single point with band energies (9 atoms, 128 k-points, bands at 6 k-points): 56 s on 16 vCPUs (AMD EPYC)."]}}